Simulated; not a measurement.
{"step": "CCCCC* → CCC* + C2*", "face": "CoSi(100)", "about": "Part of a survey of atoms and small clusters of C, B, Si and P, some with N or O, which a precursor or co-reactant might leave in the thermal atomic layer deposition of CoSi on itself. The slab was cut from the crystal at rev-vdW-DF2's lattice (a = 4.419 Å), and is 7.5 Å thick, with its lowest 50% of atoms held and Co and Si outermost. In rev-vdW-DF2 it had the lowest surface energy, by only 1 to 3%, of 29 endings of 6 low-index faces that aren't polar, each in its smallest cell, at chemical potentials midway between those of the film's equilibria with its two neighbouring solids. In rev-vdW-DF2's tests of this slab with Cl, CO and an adatom, a finer k-mesh than the energies' moved an energy of adsorption by up to 0.008 eV (0.5%), a wider cell (where the site was the same) by 0.005 eV (0.3%), and more held layers by 0.01 eV (0.7%), where the percentages are of those energies' mean size. The clean slab has no moment in rev-vdW-DF2, but r²SCAN+rVV10 has a magnetic state that is 20 meV an atom lower, which isn't used.", "method": "Plane-wave PAW DFT in our DFT code. rev-vdW-DF2 made the structures and vibrations, from starts that learned potentials proposed, and r²SCAN+rVV10, optB88-vdW and RPBE are single points on those structures. optB88-vdW is close kin to rev-vdW-DF2, so their agreement shows little, and RPBE has no dispersion, so it binds large fragments too weakly. A star marks what is adsorbed. Each fragment is alone in its cell on a clean face, where a film that grows is crowded and rough. Energies are electronic, with no zero-point energy unless they say so. The slab is Co48Si48, with its lowest 48 atoms held, in a cell of 1.17 nm² by 22.5 Å, with a dipole correction. Its k-mesh is 2×2 shifted for structures and 3×3 for energies, which are extrapolated from a Gaussian smearing of 0.2 eV. Each energy had a search for lower electronic states. rev-vdW-DF2's also tested for a magnet, and the other methods have spin only where it found one. Wavenumbers are with the slab held still, so by the reduced mass the stretch of a bond to one of its atoms is too low, by up to about half where that atom is much the lighter. Reactants and products are each at their lowest found, and apart, from runs that aren't among those timed here. Atoms count as bonded within 1.22 times the sum of their covalent radii plus 0.1 Å, and hollows of different stacking aren't told apart.", "search": "The learned potential PET-MAD began 18 scans and 40 guesses with the bonds half made, and refined the lowest, which it also tried at 24 other places. Another learned potential climbed from 32 copies of the lowest tops. DFT tried 3 of the lowest paths, and a lower one may exist. Moves between sites and conformers are taken to be faster than the step. One calculator jumped between all these structures, which is the likely cause of any warning on its trajectory's energy.", "known_errors": ["Against 15 barriers of small molecules on Ru, Rh, Ir and NiAl, derived from measurements (three are those of functionals that match molecular beams, one of them RPBE), the mean absolute error was 0.41 eV (46% of the mean size) in rev-vdW-DF2, 0.50 (55%) in r²SCAN+rVV10, 0.35 (39%) in optB88-vdW and 0.16 (18%) in RPBE. On average rev-vdW-DF2 put the 7 from the gas 0.56 eV (77%) too low, the 5 splittings on the surface 0.29 eV (31%) too low and the 3 recombinations 0.28 eV (22%) too high. In rev-vdW-DF2, 29 differences between them of over 0.2 eV (0.87 on average) were 58% off, and 86% had the right sign. So rev-vdW-DF2 missed our pass mark (0.2 eV and 25%, with differences under 50% off and 85% right in sign). RPBE met it. Trends between faces are barely tested. No measured case had a halogen, a precursor or a large ligand, or was on Mo or a silicide.", "No measured case had B, Si, P, a bare cluster or a C–C scission, and the error in an energy of formation grows with each atom.", "A random 162 steps were searched again on PET-MAD alone, about three times as hard and from another seed. In rev-vdW-DF2 its top was over 0.1 eV lower (about 14% of a typical barrier) in 24, and that much higher in 11. Only 10 of the lower ones were converged saddles that lead to the products, and those were at most 0.5 eV lower.", "As a test of the program alone, VASP made r²SCAN+rVV10 single points on the same structures for 1099 steps of smaller fragments without spin. Its barriers differed from our DFT code's by a mean 0.004 eV (0.6% of their mean size), and by at most 0.03."], "outcome": "The top is a saddle that was converged on DFT's forces, with a negative curvature along its mode. DFT relaxations from its two sides gave the structures before and after it. Those could stop at 0.05 eV/Å, so either may be a shelf and no true minimum.", "top_above_the_reactants_eV": {"rev-vdW-DF2": 1.01, "r²SCAN+rVV10": 0.91, "optB88-vdW": 1.09, "RPBE": 1.11, "range": "0.20 eV, 19% of their mean size (0.18 eV without RPBE)"}, "reaction_energy_eV": {"rev-vdW-DF2": -0.04, "r²SCAN+rVV10": -0.32, "optB88-vdW": -0.02, "RPBE": 0.01, "range": "0.33 eV, of values near zero (0.30 eV without RPBE)", "signs": "too near zero to tell"}, "rates": {"about": "By transition-state theory, at kT/h over the highest in free energy of the top and the two sides, with no tunnelling, diffusion or count of equivalent paths. Where two fragments meet, a constant is per site, and is to be multiplied by both coverages. The adsorbate's atoms vibrate harmonically on a rigid slab, with imaginary modes and those under 50 cm⁻¹ raised to that, which understates the entropy of what is loosely bound.", "°C": [200, 300, 400], "forward": {"rev-vdW-DF2_zero_point_change_to_the_top_eV": -0.07, "rev-vdW-DF2_prefactor_over_the_top_at_300_°C_per_s": "6.0e+12", "log10_rate_constant_per_s": {"rev-vdW-DF2": [2.7, 4.5, 5.8], "r²SCAN+rVV10": [3.7, 5.3, 6.5], "optB88-vdW": [1.8, 3.8, 5.1], "RPBE": [1.6, 3.6, 5.0], "range": [2.1, 1.7, 1.5], "range_without_RPBE": [1.9, 1.5, 1.4]}}, "backward": {"rev-vdW-DF2_zero_point_change_to_the_top_eV": -0.03, "rev-vdW-DF2_prefactor_over_the_top_at_300_°C_per_s": "5.7e+12", "log10_rate_constant_per_s": {"rev-vdW-DF2": [1.9, 3.8, 5.2], "r²SCAN+rVV10": [0.0, 2.2, 3.8], "optB88-vdW": [1.3, 3.3, 4.8], "RPBE": [1.4, 3.4, 4.8], "range": [1.9, 1.6, 1.4], "range_without_RPBE": [1.9, 1.6, 1.4]}}}, "in_rev-vdW-DF2": {"apart": {"CCCCC*": "C to 2 Co and 1 Si; C to 1 Co and 1 Si (×4)", "C2*": "C to 2 Co and 1 Si (×2)", "CCC*": "C to 2 Co and 2 Si; C to 2 Co and 1 Si (×2)"}, "along_the_path": {"before": {"eV_against_the_top_on_the_structures_mesh": -0.77, "parting_C2–C3_Å": 1.47, "bonded": "C to 2 Co and 2 Si; C to 2 Co; C to 2 Co and 1 Si; C to 1 Co and 1 Si; C to 1 Co and 2 Si"}, "top": {"eV_against_the_top_on_the_structures_mesh": 0.0, "parting_C2–C3_Å": 2.13, "bonded": "C to 2 Co and 2 Si; C to 2 Co and 1 Si (×2); C to 1 Co and 1 Si; C to 1 Co and 2 Si"}, "after": {"eV_against_the_top_on_the_structures_mesh": -0.21, "parting_C2–C3_Å": 2.8, "bonded": "C to 1 Co and 2 Si (×2); C to 2 Co and 1 Si (×3)"}}, "at_the_top": {"bonds_to_the_slab_Å": {"C1–Si(s)": [1.86, 1.98], "C1–Co(s)": [2.01, 2.37], "C2–Co(s)": [1.86, 2.12], "C2–Si(s)": [2.16], "C3–Si(s)": [1.86], "C3–Co(s)": [2.04, 2.12], "C4–Co(s)": [2.02], "C4–Si(s)": [2.2], "C5–Co(s)": [1.91], "C5–Si(s)": [1.94, 2.18]}, "own_bonds_Å": {"C1–C2": 1.37, "C3–C4": 1.38, "C4–C5": 1.37}, "bader_charge_e": -3.82, "bader_charges_e": {"C1": -1.29, "C2": -0.38, "C3": -0.89, "C4": -0.35, "C5": -0.9}, "work_function_eV": {"clean": 4.79, "with_it": 5.03}, "d_band_centre_of_the_bonded_atoms_when_clean_eV": -1.11, "largest_move_of_a_slab_atom_Å": 0.37, "wavenumbers_cm-1": "361i 254 334 343 359 403 413 448 504 529 576 594 1072 1285 1411", "structure_Å": "C1 0.00 0.00 0.68; C2 -0.88 -1.03 0.88; C3 -2.84 -0.22 1.02; C4 -2.75 1.16 1.12; C5 -1.88 2.22 1.15; Co(s) -1.81 -0.20 -0.83; Si(s) 0.39 -1.17 -0.87; Si(s) -0.21 1.80 0.24; Co(s) 1.84 0.45 0.00; Co(s) -1.21 -2.61 -0.06; Si(s) -3.41 -1.73 0.11; Co(s) -4.34 0.68 -0.03; Si(s) -2.92 2.28 -0.77; Co(s) -1.40 3.74 0.09"}}, "run_times": ["a search for a fragment's poses with the learned potential PET-MAD (101 atoms): 619 s on 16 vCPUs (Intel Xeon).", "a search for a step's saddles with the learned potential PET-MAD (101 atoms): 578 s on 16 vCPUs (AMD EPYC).", "rev-vdW-DF2 search for a saddle and its ends in our DFT code, with the learned potential PET-MAD choosing the steps, 2 runs (101 atoms): 481 to 1,501 s each on 16 vCPUs (Intel Xeon).", "rev-vdW-DF2 relaxation of a slab in our DFT code (96 atoms): 26 s on 16 vCPUs (AMD EPYC).", "rev-vdW-DF2 single point on a slab in our DFT code, with a search for lower electronic states, 3 runs (96 to 101 atoms): 20 to 824 s each on 16 vCPUs (AMD EPYC).", "r²SCAN+rVV10 single point on a slab in our DFT code, with a search for lower electronic states, 2 runs (96 to 101 atoms): 140 to 552 s each on 16 vCPUs (AMD EPYC, Intel Xeon).", "optB88-vdW single point on a slab in our DFT code, with a search for lower electronic states, 2 runs (96 to 101 atoms): 38 to 112 s each on 16 vCPUs (AMD EPYC, Intel Xeon).", "RPBE single point on a slab in our DFT code, with a search for lower electronic states, 2 runs (96 to 101 atoms): 33 to 41 s each on 16 vCPUs (AMD EPYC).", "searches for saddles and their ends with a learned potential, and not DFT (101 atoms): 21 s on one shared H100.", "rev-vdW-DF2 force constants of an adsorbate by finite differences in our DFT code (101 atoms): 987 s on 16 vCPUs (Intel Xeon)."]}